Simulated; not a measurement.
{"formula": "Cs2ZrBr4F2", "space_group": "C2/m", "property": "relaxed structure and formation energy", "method": {"name": "r²SCAN+rVV10", "program": "dft"}, "notes": ["A learned potential took the relaxation's first steps, and DFT finished it. No distortion of lower symmetry was looked for, except any that an order of spins or orbitals brings, so the crystal may be unstable against one.", "The hull is built from a list of measured and predicted phases of these elements, in the same method. Most of those were relaxed by a learned potential and then loosely by DFT, which in a few left the potential's cell as it was.", "In our tests the cohesive energies of 22 transition metals missed by 0.4 eV per atom on average, and a compound carries its elements' errors in proportion.", "The formation energy is relative to bcc Cs, ω-Zr (lower in r²SCAN+rVV10 than its usual form), solid Br₂ and F₂ molecules.", "Our list of phases has no other structure of this formula, so none was compared.", "The gap of a halide in r²SCAN+rVV10 is typically 25 to 35% too narrow, by our tests."], "structure": {"cell": {"a": 12.199, "b": 7.651, "c": 6.069, "beta": 103.2}, "sites": [["Cs", "4i", 0.3277, 0, 0.6636], ["Zr", "2a", 0, 0, 0], ["Br", "8j", 0.0969, 0.2476, 0.8036], ["F", "4i", 0.1319, 0, 0.2588]], "relaxed_in": "r²SCAN+rVV10", "before_relaxation": {"source": "a calculated one from the Alexandria database", "space_group": "C2/m", "cell": {"a": 12.569, "b": 7.962, "c": 6.307, "beta": 103.99}, "sites": [["Cs", "4i", 0.3251, 0, 0.6671], ["Zr", "2a", 0, 0, 0], ["Br", "8j", 0.0932, 0.2412, 0.8096], ["F", "4i", 0.132, 0, 0.2548]]}}, "values": {"formation_energy_eV_per_atom": -2.501, "energy_above_hull_meV_per_atom": 55, "cohesive_energy_eV_per_atom": 4.19, "band_gap_eV": 3.35, "gap_is_direct": false, "least_direct_gap_eV": 3.4, "density_g_per_cm3": 4.3, "volume_Å3_per_atom": 30.63, "magnetic_order": "none", "dimensions_of_bonding": 3, "is_polar": false, "nearest_neighbours_Å": {"Zr–F": 1.98, "Zr–Br": 2.65, "Cs–F": 3.01}, "neighbours": {"Cs": "3 F (1 at 3.01 and 2 at 3.87 Å) and 8 Br at 3.65 to 3.74 Å", "Zr": "2 F at 1.98 Å (180° apart) and 4 Br at 2.65 Å [ZrF₂Br₄ octahedron]", "Br": "1 Zr at 2.65 Å and 4 Cs at 3.65 to 3.74 Å", "F": "1 Zr at 1.98 Å and 3 Cs (1 at 3.01 and 2 at 3.87 Å)"}, "lowest_mixture_of_other_formulas": [{"formula": "Cs2ZrBr6", "space_group": "Fm-3m", "share_of_atoms": 0.5, "formation_energy_eV_per_atom": -1.925, "structure_is_by_analogy": true}, {"formula": "ZrF4", "space_group": "P2_1/c", "share_of_atoms": 0.278, "formation_energy_eV_per_atom": -4.088, "structure_is_from": "the Materials Project"}, {"formula": "CsBr", "space_group": "Pm-3m", "share_of_atoms": 0.222, "formation_energy_eV_per_atom": -2.06, "structure_is_from": "the Materials Project"}], "energy_above_that_mixture_meV_per_atom": 55}, "notes_on_the_results": {"notes": ["No moments survive from a start with parallel spins.", "The band gap is indirect, from the zone-boundary point k = (0, 0, 0.5) to Γ. The least direct gap lies at the zone-boundary point k = (0, 0, 0.5). Here k is in the reciprocal axes of the conventional cell."], "on_the_method": {"known_error": "On compounds with a large volume per atom in our tests, it missed measured formation enthalpies by 0.06 eV per atom and volumes by 1.7% on average. Its competing phases and elements may have used any of our builds. Put on one zero, their energies agreed within 0.13 meV per atom in nine of ten, but about one magnetic run in fifty ended in another state."}}, "run_times": {"relaxation_and_ground_state": ["The learned potential PET-MAD, first guess at the structure, which DFT may not use (9 atoms): 11 s on 4 vCPUs (Intel Xeon).", "r²SCAN+rVV10 single point, 2 runs (9 atoms): 21 s (36 k-points, spin-polarised) and 26 s (147 k-points) on 4 vCPUs (Intel Xeon).", "r²SCAN+rVV10 relaxation (9 atoms, 36 k-points, 5 steps): 7 s on 16 vCPUs (Intel Xeon).", "r²SCAN+rVV10 single point with band energies (9 atoms, 36 k-points, bands at 84 k-points): 7 s on 16 vCPUs (Intel Xeon).", "r²SCAN+rVV10 single point with band energies (9 atoms, 36 k-points, bands at 26 k-points): 15 s on 4 vCPUs (Intel Xeon).", "Together these used 8.6 vCPU-minutes."]}}